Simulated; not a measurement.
{"formula": "AgZnGaS3", "space_group": "Cm", "property": "point defect", "of": {"defect": "N on S's site", "site": ["S", "2a", 0.1777, 0, 0.4378]}, "method": {"name": "r²SCAN supercell at one k-point, searched from several starting structures in PBEsol, corrected for its size, and set against HSE06's band edges", "program": "VASP 6.6.1, with our DFT code for the band edges and the permittivity, and pydefect 0.10.1 for the correction", "known_error": "Twenty-four acceptors' levels were 0.26 eV from measured ones on average, and mostly too deep; formation energies were 0.5 eV off for Schottky and Frenkel pairs, nearly all in halides, and a like calculation of neutral oxygen vacancies was 0.8 eV off."}, "notes": ["Charges from +1 to −1 were calculated, in a supercell of 48 atoms whose images lie 9.5 Å apart. There, at one mean-value k-point, away from Γ, VASP relaxed twelve defect structures with PBEsol, and then, with r²SCAN, the best at each charge that the defect held. A relaxation stops, often at its first step in the second functional, once it is predicted to gain under 4 meV more in the first or 8 meV in the second, and that gain is counted. One that runs out of steps may have up to 50 meV left. The size correction (after Kumagai and Oba) uses a static permittivity of 8.6 to 9.4 by axis. Of three sites it is on the one that is lowest at a charge of −1, by 0.18 and 0.65 eV in PBEsol. Its other charges were started only there, and on another site its levels may differ.", "Only the nearest neighbours are listed, so longer bonds may be left out.", "The remaining notes are on the crystal's structure and ground state.", "r²SCAN puts Cu's and Ag's filled d levels too high, so such a compound's gap is typically 0.6 to 1.1 eV too narrow, and can close."], "caution": "Some of these results are doubtful; see the notes after them.", "values": {"stable_charges": null, "transition_levels": null, "formation_energy_with_fermi_level_at_valence_band_top_eV": null, "formation_energy_with_fermi_level_in_mid_gap_eV": null}, "structure": {"cell": {"a": 12.933, "b": 3.798, "c": 5.666, "beta": 115.86}, "sites": [["Ag", "2a", 0, 0, 0], ["Zn", "2a", 0.3326, 0, 0.3155], ["Ga", "2a", 0.6638, 0, 0.6643], ["S", "2a", 0.1777, 0, 0.4378], ["S", "2a", 0.4986, 0, 0.6981], ["S", "2a", 0.8182, 0, 0.0662]], "relaxed_in": "r²SCAN", "starting_structure": "a calculated one, made by putting other elements into a structure from the Materials Project or the Crystallography Open Database and relaxing it with the learned potential PET-OMat"}, "ground_state": {"method": "r²SCAN", "program": "our DFT code", "energy_above_hull_meV_per_atom": 22, "magnetic_order": "none"}, "notes_on_the_results": {"notes": ["The band edges are HSE06's, by our DFT code, 1.9 eV apart. Aligned by the mean electrostatic potential, HSE06's valence-band top lies 0.47 eV below r²SCAN's, and its conduction-band bottom 0.21 eV above r²SCAN's, whose gap is 1.25 eV with the supercell's settings. Unless it is said below, a deep level stays put while those edges move, so its depth changes by that edge's shift.", "The defect's levels aren't settled, since at a charge of 0 the whole cell rearranged. Started from the same rearrangement, the perfect supercell gains nothing that matters in PBEsol, so the rearrangement is the defect's own, and reaches too far for this cell.", "The study goes on without counting those runs of the defect, so none of the numbers below is settled. That leaves no calculated state at a charge of 0, though one there may be stable. It may lie far lower, so any formation energy below may be far too high, and any charge beyond those that were calculated is a guess. As the Fermi level rises through the gap, the defect's charge goes from 0 to −1. (0/−1) isn't settled: at a charge of 0, the search for a trapped hole found only one that has at most a quarter of its orbital on any one atom, and whose depth this method can't give. Such a carrier can still be a small polaron that one atom shares with its neighbours. By r²SCAN or r²SCAN+rVV10, with the self-interaction taken out, most that we examined had over two thirds of their orbital on seven atoms. It isn't known whether the defect can turn positive.", "At a charge of −1, it has 2 Ga at 1.94 Å, 1 Zn at 1.99 Å and 1 Ag at 2.28 Å, where S had 2 Ga at 2.34 Å, 1 Zn at 2.39 Å and 1 Ag at 2.54 Å.", "Formation energy, not settled: 2.18 eV with the Fermi level in mid-gap (2.96 eV or less at the valence-band top and 1.21 eV at the conduction-band bottom), under the conditions of growth that favour the defect most, with chemical potentials, counted from the elements at 0 K, of −1.03 eV for N and −0.80 eV for S, in equilibrium with elemental Ag, N₂ gas at 1000 K and 1 bar, solid ZnS from the Materials Project, solid AgGaS₂ from the Materials Project and solid ZnGa₂S₄ from the Materials Project. These energies put the crystal 22 meV per atom above its competing phases of other formulas, which is within the functional's error, so it is taken as level with them, which narrows the chemical potentials' range or fixes them.", "At a charge of 0 at least one starting structure didn't settle, or rearranged the whole cell, and is left out.", "These further numbers aren't settled. A state at a charge of 0 isn't counted, since the whole cell rearranged. If it is counted, then by r²SCAN's own states, at +1, 0 and −1, (0/−1) lies 2.72 eV inside the valence band, and the uncounted state at a charge of 0 misses being stable by 2.72 eV. A level so far inside a band says little of the defect, since one of its two states is then far from the lowest at its charge. At a charge of 0 the search for a trapped hole found one that is bound by 0.32 eV, but only 22% of it lies on its leading atom. The distortion that traps the hole costs 0.25 eV, so that its light would peak at 1.37 eV."]}, "run_times": {"this_property": ["Our DFT code, r²SCAN single point (6 atoms, 64 k-points): 4 s on 4 vCPUs (AMD EPYC 9R45).", "Our DFT code, HSE06 single point with band energies (6 atoms, 135 k-points, bands at 1 k-point): 69 s on 16 vCPUs (Intel Xeon).", "Our DFT code, r²SCAN single point with band energies (6 atoms, 135 k-points, bands at 4 k-points): 13 s on 4 vCPUs (Intel Xeon).", "Our DFT code, r²SCAN DFPT Γ-point phonons, permittivity and Born charges with their ground state (6 atoms, 200 k-points, 1,372-point k-mesh for the density and further k-points of its own for the field's response): 49 s on 16 vCPUs (AMD EPYC).", "pydefect, finite-size charge corrections, 15 runs: 1 to 3 s each on 4 vCPUs (AMD EPYC), summing to 28 s.", "Its runs, timed or not, include those on the perfect crystal, and any on an element, but not those behind its hull of competing phases."]}}